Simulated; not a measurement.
{"material": "amorphous In₄₉Ge₂₉Zn₁₄Sn₈ oxide", "family": "amorphous oxide semiconductors", "design": {"base": "In", "second": "Sn", "second_percent": 8, "third": "Ge", "third_percent": 29, "fourth": "Zn", "fourth_percent": 14}, "nominal_atomic_percent": {"Ge": 11.09, "In": 18.74, "O": 61.76, "Sn": 3.06, "Zn": 5.35}, "method": "One cell of this glass, which learned potentials quenched from the melt and DFT then relaxed. One cell's values scatter about the glass's. Springs kept the hot anions from pairing. So fast a quench leaves more disorder than a real glass has, and the composition may really crystallise or unmix. VASP then calculated the cells in r²SCAN+rVV10 at one k-point, without spin. A cell counts as relaxed if no force is over 0.15 eV/Å. A learned potential proposes how the ions follow a strain or a field, and directions in which it slides are pinned. That can leave one cell's modulus a fifth too high. The moduli are Voigt's averages, an upper bound. Neighbours are counted within 1.32 times the cation's usual distance to its three nearest anions, and their means are over the cations. The mean bond length averages each kind of bond's median. The formation energy is from the elements' crystals and molecules, whose runs had their own cutoff and k-meshes, with no correction. The electrons' responses are plain r²SCAN's. ε∞ is from our DFT code, by perturbation theory on a 3×3×3 mesh, with the cells as VASP had relaxed them. The ions' part of κ is VASP's, with Born charges from a finite field at one k-point. The spectrum is VASP's, of independent electrons on a 3×3×3 mesh, with the empty bands raised by HSE06's shift. Tauc's line is fitted where α is 30,000 to 200,000 per cm, and no gap is given where it ends well below the cells' lowest transitions. The index is at 633 nm, from our DFT code's ε∞, with that spectrum's dispersion.", "check_against_measurements": {"summary": "Against measurements on dense films and bulk glasses of oxides and oxynitrides, this method's mean error, and its root-mean-square error in a change, were: density 1% low and 5% (45 cases); Young's modulus 18% low and 21% (29 cases); index 1% high and 3% (34 cases); dielectric constant κ 3% low and 37% (76 cases); Tauc gap 13% low and 23% (31 cases, and 1 with no value). Over amorphous materials of all sorts, they were 1% high and 2% for 50 bond lengths, and 1% high and 13% for 53 coordination numbers. No formation energy or thermal conductivity was compared. Those cases had ε∞ from VASP's finite field at one k-point, so the index and κ with our DFT code's ε∞ haven't been compared with measurements.", "properties": {"density": {"bar": "met", "least_change_taken_as_resolved": "12%"}, "Young's modulus": {"bar": "missed, with an error in a change of 21% (23% among films), against a bar of 11% and 64% for predicting no change", "least_change_taken_as_resolved": "26%"}, "refractive index": {"bar": "missed, with an error in a change of 4.1% among films, against a bar of 3.5% and 19% for predicting no change", "least_change_taken_as_resolved": "7%"}, "dielectric constant κ": {"bar": "missed, with an error in a change of 37% (45% among films), against a bar of 15% and 90% for predicting no change", "least_change_taken_as_resolved": "57%"}, "mean bond length": {"bar": "missed, with an error in a change of 2.7% among films, against a bar of 2% and 22% for predicting no change", "least_change_taken_as_resolved": "4%"}, "mean coordination number": {"bar": "missed, with an error in a change of 13% (15% among films), against a bar of 10% and 69% for predicting no change", "least_change_taken_as_resolved": "17%"}}}, "atoms_in_the_cell": {"Ge": 11, "In": 18, "O": 60, "Sn": 3, "Zn": 5}, "density_g_per_cm3": 5.967, "youngs_modulus_gpa": 96.203, "mean_coordination": 4.892, "mean_bond_length_angstrom": 2.012, "formation_energy_ev_per_atom": -1.754, "static_dielectric_constant": 13.173, "refractive_index": 2.042, "bulk_modulus_gpa": 99.445, "shear_modulus_gpa": 35.93, "electronic_dielectric_constant": 3.98, "hse06_gap_between_levels_at_gamma_ev": 2.535, "failures": [], "structure_from_the_learned_potential": {"cubic_cell_side_angstrom": 10.814, "positions_angstrom": {"Ge": [[2.845, 10.05, 0.79], [1.32, 5.89, 3.351], [9.227, 7.698, 4.043], [4.429, 5.012, 2.715], [7.303, 10.618, 9.866], [1.476, 2.948, 2.64], [0.399, 7.141, 0.734], [2.977, 4.028, 5.627], [3.33, 4.481, 8.737], [7.977, 9.334, 1.861], [8.008, 3.011, 1.388]], "In": [[3.046, 7.68, 5.633], [4.933, 2.488, 4.043], [6.068, 2.886, 9.374], [6.144, 6.346, 5.232], [0.132, 3.882, 10.623], [7.877, 0.779, 3.964], [10.214, 9.93, 6.492], [7.348, 3.351, 6.573], [10.745, 2.133, 5.634], [4.384, 9.398, 8.579], [5.915, 6.389, 8.805], [3.995, 7.082, 0.567], [9.192, 7.396, 9.203], [1.05, 10.157, 3.552], [1.533, 7.891, 8.868], [0.11, 4.69, 7.552], [10.491, 0.552, 0.746], [1.623, 0.467, 8.35]], "O": [[4.027, 2.614, 5.944], [2.69, 3.236, 3.874], [3.55, 0.82, 0.782], [9.984, 6.149, 4.336], [3.933, 8.966, 1.701], [4.744, 7.564, 4.327], [7.101, 1.794, 2.26], [10.428, 8.839, 4.553], [1.628, 4.398, 9.092], [5.474, 6.117, 1.788], [10.255, 5.741, 0.41], [10.488, 8.389, 10.536], [0.742, 0.324, 5.279], [2.787, 9.295, 4.355], [9.326, 2.364, 4.049], [1.848, 3.491, 1.02], [3.942, 2.882, 9.228], [9.755, 3.723, 8.967], [8.224, 4.534, 2.304], [7.279, 4.696, 4.929], [4.564, 0.604, 3.236], [0.397, 4.337, 3.151], [9.479, 3.877, 6.153], [7.388, 9.266, 0.229], [3.246, 7.844, 7.627], [1.342, 3.582, 6.219], [8.801, 8.707, 7.626], [10.567, 1.163, 7.491], [7.388, 1.934, 8.073], [6.096, 7.444, 7.016], [1.22, 9.889, 1.475], [8.361, 10.559, 5.697], [6.507, 1.858, 5.252], [0.824, 1.368, 2.586], [4.26, 5.492, 9.82], [6.73, 9.823, 3.02], [8.631, 7.757, 2.346], [9.617, 2.535, 0.892], [0.707, 7.291, 2.48], [0.937, 9.452, 7.719], [4.839, 3.407, 2.181], [0.001, 6.652, 8.107], [2.867, 5.773, 2.341], [1.0, 1.416, 10.12], [6.482, 10.022, 8.392], [4.562, 4.871, 4.519], [3.638, 0.335, 7.803], [1.989, 5.965, 4.97], [1.986, 7.032, 10.75], [7.049, 3.782, 0.149], [7.743, 7.811, 4.985], [9.206, 10.54, 2.258], [5.443, 9.954, 5.697], [6.157, 0.99, 10.48], [5.088, 8.014, 9.902], [7.594, 6.489, 10.021], [2.636, 9.628, 9.906], [3.445, 5.056, 7.056], [6.215, 4.488, 7.933], [8.97, 0.354, 9.915]], "Sn": [[9.105, 4.371, 4.121], [7.149, 9.166, 6.56], [4.746, 9.505, 3.717]], "Zn": [[9.252, 1.891, 8.71], [7.287, 5.699, 0.913], [2.746, 2.231, 10.624], [5.36, 1.121, 1.469], [4.866, 0.899, 6.441]]}}, "structure_relaxed_by_dft": {"cubic_cell_side_angstrom": 10.786, "positions_angstrom": {"Ge": [[2.84, 10.022, 0.782], [1.265, 5.882, 3.372], [9.213, 7.679, 4.022], [4.392, 4.997, 2.707], [7.29, 10.593, 9.818], [1.471, 2.928, 2.629], [0.396, 7.161, 0.75], [2.98, 4.038, 5.613], [3.314, 4.483, 8.718], [7.954, 9.296, 1.838], [7.98, 2.998, 1.37]], "In": [[3.039, 7.653, 5.633], [4.906, 2.47, 4.042], [6.035, 2.872, 9.342], [6.119, 6.312, 5.227], [0.121, 3.895, 10.596], [7.863, 0.767, 3.947], [10.197, 9.918, 6.476], [7.339, 3.337, 6.556], [10.741, 2.137, 5.609], [4.378, 9.375, 8.55], [5.892, 6.369, 8.792], [3.981, 7.065, 0.575], [9.148, 7.411, 9.205], [1.049, 10.117, 3.536], [1.528, 7.881, 8.841], [0.1, 4.701, 7.526], [10.471, 0.536, 0.726], [1.642, 0.495, 8.297]], "O": [[4.032, 2.622, 5.957], [2.67, 3.2, 3.881], [3.536, 0.827, 0.786], [9.988, 6.127, 4.306], [3.931, 8.945, 1.702], [4.731, 7.528, 4.314], [7.076, 1.786, 2.259], [10.404, 8.824, 4.546], [1.61, 4.423, 9.073], [5.456, 6.106, 1.803], [10.229, 5.748, 0.44], [10.446, 8.412, 10.525], [0.766, 0.331, 5.257], [2.775, 9.258, 4.348], [9.308, 2.344, 4.032], [1.841, 3.497, 1.016], [3.914, 2.867, 9.184], [9.711, 3.736, 8.94], [8.207, 4.523, 2.29], [7.252, 4.668, 4.894], [4.544, 0.595, 3.237], [0.378, 4.304, 3.154], [9.455, 3.882, 6.128], [7.39, 9.221, 0.194], [3.257, 7.804, 7.628], [1.356, 3.566, 6.235], [8.787, 8.705, 7.616], [10.543, 1.166, 7.463], [7.364, 1.908, 8.053], [6.09, 7.412, 7.004], [1.211, 9.845, 1.459], [8.346, 10.519, 5.668], [6.496, 1.843, 5.244], [0.816, 1.346, 2.561], [4.254, 5.464, 9.827], [6.703, 9.784, 2.994], [8.603, 7.713, 2.323], [9.594, 2.522, 0.876], [0.702, 7.315, 2.5], [0.972, 9.439, 7.669], [4.806, 3.388, 2.174], [10.767, 6.656, 8.094], [2.822, 5.757, 2.355], [0.995, 1.419, 10.074], [6.465, 9.995, 8.349], [4.525, 4.854, 4.519], [3.65, 0.341, 7.76], [1.971, 5.935, 4.985], [1.979, 7.034, 10.729], [7.013, 3.77, 0.139], [7.732, 7.76, 4.971], [9.183, 10.5, 2.25], [5.439, 9.912, 5.677], [6.136, 0.978, 10.454], [5.081, 8.001, 9.889], [7.574, 6.453, 9.999], [2.632, 9.615, 9.866], [3.452, 5.073, 7.044], [6.204, 4.475, 7.904], [8.962, 0.35, 9.887]], "Sn": [[9.084, 4.349, 4.1], [7.138, 9.13, 6.534], [4.732, 9.47, 3.716]], "Zn": [[9.24, 1.897, 8.695], [7.266, 5.692, 0.926], [2.736, 2.239, 10.6], [5.347, 1.101, 1.472], [4.919, 0.915, 6.438]]}}, "run_times": ["r²SCAN response to a field in our DFT code, 4 runs (97 to 104 atoms): 28 to 37 s each on one H100."]}